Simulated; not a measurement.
{"formula": "K2S", "space_group": "Fm-3m", "property": "relaxed structure and ground state", "method": {"name": "AM05", "program": "VASP 6.6.1", "in_general": "The crystal is relaxed with density functional theory in VASP, a plane-wave PAW code, using AM05, a GGA functional, with spin. DFT starts from a learned potential's guess (PET-MAD or PET-OMat) where that lies near the starting structure, and from the starting structure too where the guess goes far. A few collinear magnetic orders are tried wherever a moment survives, and the relaxation keeps the starting symmetry unless such an order lowers it. All this is at 0 K, for perfectly ordered crystals, without zero-point energy, spin–orbit coupling, a Hubbard U or long-range dispersion forces. VASP gives the energies, forces and stresses, and our own optimiser moves the atoms and the cell, with the stress corrected for the finite cutoff."}, "structure": {"cell": {"a": 7.407}, "sites": [["K", "8c", 0.25, 0.25, 0.25], ["S", "4a", 0, 0, 0]], "relaxed_in": "AM05", "starting_structure": "a measured one from the Crystallography Open Database", "before_relaxation": {"space_group": "Fm-3m", "cell": {"a": 7.391}, "sites": [["K", "8c", 0.25, 0.25, 0.25], ["S", "4a", 0, 0, 0]]}}, "values": {"volume_Å3_per_atom": 33.87, "density_g_per_cm3": 1.8, "band_gap_eV": 2.48, "least_direct_gap_eV": 2.68, "magnetic_order": "none"}, "measured": ["Measured at an unlisted temperature: a = 7.391 Å (Zintl et al., Zeitschrift für Elektrochemie und angewandte physikalische Chemie 40, 588, 1934; COD 1011375). Cells that old were often given in kX units, and so may be 0.2% too short. The relaxed volume is 0.7% larger."], "notes_on_the_results": {"notes": ["Relaxed K₂S: space group Fm-3m, 3 atoms in the primitive cell, 33.87 Å³ per atom, 1.80 g/cm³", "Neighbours: K has 4 S at 3.21 Å [KS₄ tetrahedron]. S has 8 K at 3.21 Å [SK₈ cube]. The shortest K–K distance is 3.70 Å.", "Elemental S couldn't be calculated in AM05, so there is no formation energy.", "Magnetism: no moments survive from a start with parallel spins.", "Band gap (AM05): 2.48 eV, indirect, from X to Γ. The least direct gap is 2.68 eV, at Γ."]}, "run_times": {"this_calculation": ["VASP, AM05 single point, 2 runs (3 atoms): 15 s (4×4×4 k-mesh, spin-polarised, light settings) and 16 s (6×6×6 k-mesh) on 16 vCPUs.", "The learned potential PET-OMat, finite-difference Hessian to precondition DFT's relaxation (3 atoms): 14 s on 4 vCPUs (Intel Xeon).", "VASP, AM05 relaxation (3 atoms, 4×4×4 k-mesh, 3 steps): 24 s on 16 vCPUs (Intel Xeon).", "VASP, AM05 single point with band energies (3 atoms, 5×5×5 k-mesh, bands at 34 k-points): 27 s on 16 vCPUs (AMD EPYC).", "Together these used 23 vCPU-minutes."]}}